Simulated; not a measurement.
{"formula": "Co7Ni", "space_group": "Fm-3m", "property": "magnetocrystalline anisotropy and orbital moments", "method": {"name": "r²SCAN with spin–orbit coupling, by second variation with a local stand-in for r²SCAN's exchange–correlation kernel in the spins' response", "program": "dft", "known_error": "We haven't tested its orbital moments against measurements."}, "notes": ["Orbital moments are means over a site's atoms, within atomic spheres, in second variation, and positive where parallel to the atom's spin.", "The finest k-mesh has 432 points, with 59 empty bands and a smearing of 0.1 eV.", "An element's sites are numbered as they come in the structure.", "The remaining notes are on the crystal's structure and ground state.", "r²SCAN puts the magnetic metals Cr, Fe and Co too low in energy beside many of their compounds, so one that has been made can seem unstable, most of all where that element is among its competing phases.", "r²SCAN can give a metal moments that are too large, or that the real one lacks, and can choose the wrong order."], "values": {"anisotropy_constant_MJ_per_m3": null, "spin_magnetisation_T": 1.85, "orbital_moments_μB": {"spins along a": {"Co1": 0.069, "Co2": 0.072, "Ni": 0.036}}}, "structure": {"cell": {"a": 7.009}, "sites": [["Co", "4a", 0, 0, 0], ["Co", "24d", 0, 0.25, 0.25], ["Ni", "4b", 0.5, 0.5, 0.5]], "relaxed_in": "r²SCAN", "starting_structure": "a calculated one from the Alexandria database"}, "ground_state": {"method": "r²SCAN", "program": "dft", "energy_above_hull_meV_per_atom": 17, "magnetic_order": "ferromagnetic"}, "notes_on_the_results": {"notes": ["Spin–orbit coupling is added to the collinear state by second variation. In r²SCAN the spin moments within atomic spheres are Co1 1.90, Co2 1.98, Ni 0.74 μB.", "The crystal and its order are cubic, so to second order in the coupling no direction is favoured. The fourth-order constant that is left isn't calculated. In a metal it is usually some hundredths of a MJ/m³, but can be much more where an atom has a large orbital moment."]}, "run_times": {"this_property": ["r²SCAN single point with force-theorem magnetic anisotropy (8 atoms, 432 k-points, spin-polarised): 32 s on 4 vCPUs (AMD EPYC)."]}}